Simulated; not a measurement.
{"formula": "CuCdCr4Se8", "space_group": "F-43m", "property": "magnetocrystalline anisotropy and orbital moments", "method": {"name": "r²SCAN with spin–orbit coupling, by second variation with a local stand-in for r²SCAN's exchange–correlation kernel in the spins' response", "program": "dft", "known_error": "We haven't tested its orbital moments against measurements."}, "notes": ["Orbital moments are means over a site's atoms, within atomic spheres, in second variation, and positive where parallel to the atom's spin.", "The finest k-mesh has 125 points, with 165 empty bands and a smearing of 0.1 eV.", "An element's sites are numbered as they come in the structure.", "The remaining notes are on the crystal's structure and ground state.", "Without a U, r²SCAN can turn an insulating sulfide or selenide with moments into a metal, as r²SCAN did GaV₄S₈ in our tests, though most such metals had no gap in HSE06 either.", "r²SCAN can give a metal moments that are too large, or that the real one lacks, and can choose the wrong order."], "values": {"anisotropy_constant_MJ_per_m3": null, "spin_magnetisation_T": 0.44, "orbital_moments_μB": {"spins along a": {"Cu": 0.008, "Cr": -0.009, "Se1": 0.007, "Se2": 0.008}}}, "structure": {"cell": {"a": 10.604}, "sites": [["Cu", "4a", 0, 0, 0], ["Cd", "4c", 0.25, 0.25, 0.25], ["Cr", "16e", 0.6271, 0.6271, 0.6271], ["Se", "16e", 0.3895, 0.3895, 0.3895], ["Se", "16e", 0.8673, 0.8673, 0.8673]], "relaxed_in": "r²SCAN", "starting_structure": "a calculated one, made by putting other elements into a structure from the Materials Project or the Crystallography Open Database and relaxing it with the learned potential PET-OMat"}, "ground_state": {"method": "r²SCAN", "program": "dft", "energy_above_hull_meV_per_atom": 18, "magnetic_order": "ferromagnetic"}, "notes_on_the_results": {"notes": ["Spin–orbit coupling is added to the collinear state by second variation. In r²SCAN the spin moments within atomic spheres are Cu −0.16, Cr 2.92, Se1 −0.14, Se2 −0.14 μB.", "The crystal and its order are cubic, so to second order in the coupling no direction is favoured. The fourth-order constant that is left isn't calculated. In a metal it is usually some hundredths of a MJ/m³, but can be much more where an atom has a large orbital moment.", "The remaining notes are on the crystal's structure and ground state.", "The ground state's Fermi level lies about 0.4 eV below a gap of about 0.6 eV, with 1 hole between them for every 14 atoms."]}, "run_times": {"this_property": ["r²SCAN single point with force-theorem magnetic anisotropy (14 atoms, 5×5×5 k-mesh, spin-polarised): 4.0 min on 4 vCPUs (Intel Xeon)."]}}